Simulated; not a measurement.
{"formula": "K2PuTiTe4", "space_group": "P2/m", "property": "refractive index and optical absorption", "method": {"name": "r²SCAN+rVV10 by independent particles, moved to HSE06's gap, without excitons, local fields, phonons or spin–orbit coupling", "program": "dft", "known_error": "In our test on PbTe, whose gap spin–orbit coupling nearly closes, this method falsely made it a solar cell of 28% efficiency."}, "notes": ["Spin–orbit coupling, which is left out, splits a partly filled f shell, and may change the gap and this spectrum markedly.", "HSE06 can hold up moments and open a false gap in a compound that is really a metal, as many with one d electron or a mixed valence are.", "The onsets share the error of HSE06's gap. We have no test on such magnets, and in our tests on four magnetic dioxides of actinides HSE06 missed the measured gap by 0.3 eV on average.", "Coordinates of k are in the reciprocal axes of the conventional cell.", "The remaining notes are on the crystal's structure and ground state.", "A partly filled 5f shell has several states in r²SCAN, and a calculation can end in one that is up to 0.1 eV per atom above the lowest, with another gap and another ranking of the magnetic orders.", "r²SCAN+rVV10 can choose the wrong magnetic order, or give one to a crystal that really has none."], "caution": "Some of these results are doubtful; see the notes after them.", "structure": {"cell": {"a": 7.597, "b": 4.413, "c": 8.394, "beta": 107.45}, "sites": [["K", "1a", 0, 0, 0], ["K", "1e", 0.5, 0.5, 0], ["Pu", "1f", 0, 0.5, 0.5], ["Ti", "1g", 0.5, 0, 0.5], ["Te", "2m", 0.2592, 0, 0.7074], ["Te", "2n", 0.2873, 0.5, 0.3034]], "relaxed_in": "r²SCAN+rVV10", "starting_structure": "a calculated one from the Alexandria database"}, "values": {"refractive_index_at_long_wavelengths": 2.73, "electronic_permittivity": 7.47, "refractive_index_at_589_nm": 2.84, "refractive_index_at_589_nm_by_polarisation": {"at 8° from c": 2.6, "nearly perpendicular to the bc plane": 2.94, "along b": 3.02}, "birefringence_at_long_wavelengths": 0.575, "birefringence_at_589_nm": 0.415, "abbe_number": null, "onset_of_direct_absorption_at_1_per_μm_eV": 1.38, "onset_above_band_gap_eV": 0.45, "onset_of_direct_absorption_at_10_per_μm_eV": 1.65, "direct_absorption_at_589_nm_per_μm": 15, "efficiency_of_an_ideal_solar_cell_0.5_μm_thick_by_direct_absorption_percent": 19.3}, "ground_state": {"method": "r²SCAN+rVV10", "program": "dft", "energy_above_hull_meV_per_atom": 29, "magnetic_order": "ferromagnetic", "kind_of_order_is_decided_in_this_method": false}, "notes_on_the_results": {"notes": ["Spin–orbit coupling takes much of r²SCAN+rVV10's gap, so this spectrum, which lacks it, may be far from the real one.", "Every transition is moved up by 0.97 eV, which makes the least direct gap 1.38 eV, as in HSE06. The band gap in HSE06 is 0.92 eV, and without phonons nothing is absorbed between the two.", "The transition across r²SCAN+rVV10's least direct gap, at a point near k = (0.49, 0.24, 0.02), is weak: its Kane energy 2|p|²/m is 0.02 eV, as a mean over polarisations. The first transition at that point whose mean Kane energy is 1 eV or more lies 2.44 eV higher.", "Some polarisation reaches 1 per μm at 1.38 eV, and at 2.01 eV all of them do, a spread of 0.63 eV. The first polarisation lies along a and the last perpendicular to the ab plane, 88° apart.", "Up to 8 eV, the mean ε₂, smoothed by 0.1 eV, has 5 peaks, of which the lowest in energy and the most prominent are 4.2 at 2.3 eV, 5.9 at 3.4 eV, 6.4 at 5.9 eV and 7.2 at 7.1 eV.", "Light of 589 nm lies above the direct gap, so the index there is the real part of a complex one, which we haven't tested and which can change fast with the wavelength. The mean index doesn't rise from 656 nm to 486, where it is 2.79 and 2.58, so it has no Abbe number.", "Sunlight (AM1.5G) offers 52.0 mA/cm² above the band gap of 0.92 eV, of which a film 500 nm thick on a mirror, with no reflection at its front, absorbs 33.6 by direct transitions. With only the radiative loss of a perfect absorber with that gap, a film's efficiency would be 19.3%. With so indirect a gap a real film also absorbs with a phonon's help, as silicon does, and could be far more efficient. That is as uncertain as the absorption near the edge.", "The shift exceeds the gap that it corrects, so the strength of the absorption near the edge is uncertain. Where that absorption is strong, the index is uncertain too, even at long wavelengths. In a magnet one shift for all transitions is crude, and those within an ion's own shell, which colour many such crystals, are missing. With Pu, spin–orbit coupling could lower the edge by anything from almost nothing to about 1.2 eV, and no value from this spectrum is corrected for that. If p, d or f levels of Pu and Te form a band edge, spin–orbit coupling mixes them, which can brighten a weak or forbidden transition, though not one that parity forbids, and can shrink the spread between polarisations. r²SCAN+rVV10 misplaces the f levels of Pu, so the transitions from or to them are unreliable.", "The remaining notes are on the crystal's structure and ground state.", "The ground state's moments on plutonium are the spins alone, without the orbital moments that spin–orbit coupling brings. The real moments on plutonium, and their order, may be quite different, or they may vanish.", "The magnetic order is undecided, since an order that lay near or below parallel spins in rougher runs has no final run on this structure.", "The gap depends on the magnetic order: on the k-points of the final runs in r²SCAN+rVV10, an order with opposed spins at +9.1 meV per Pu or Ti atom has a gap about 0.3 eV wider than the given order's.", "Calculated moments can open a gap as narrow as this crystal's in one that is really a metal, as r²SCAN's do in TaSe₂, though a real gap may also be wider."]}, "run_times": {"this_property": ["HSE06 single point with band energies, 2 runs (8 atoms, 30 k-points, bands at 11 k-points, spin-polarised): 35 to 39 min each on 16 vCPUs (Intel Xeon).", "PBEsol+U single point, 2 runs (8 atoms, 12 k-points, spin-polarised): 21 s to 3.4 min each on 4 vCPUs (Intel Xeon).", "PBEsol+U search for the lowest filling of the orbitals (8 atoms, 12 k-points, spin-polarised, light settings): 5.3 min on 4 vCPUs (Intel Xeon).", "r²SCAN+rVV10 single point with independent-particle optics, 2 runs (8 atoms, 140 k-points, spin-polarised): 19 min (1 k-point for the optics, 29 empty bands) and 25 min (64 empty bands, k·p interpolation between the k-points) on 16 vCPUs (Intel Xeon).", "Together these used 32 vCPU-hours."]}}